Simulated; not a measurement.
{"formula": "NdIrGe2", "space_group": "Immm", "property": "orbital make-up of the electronic states", "method": {"name": "r²SCAN, with Löwdin's projections of the states", "program": "our DFT code", "known_error": "In our tests on 61 crystals, our DFT code and VASP agreed within 0.05 eV on a centre and 1 point on a share nine times in ten, but another choice of orbitals often changes a share by 10 to 60% of itself, and typically moves a centre by 0.1 eV, or by 0.3 for an early metal's d and 0.7 for a metal's p."}, "notes": ["Our DFT code projects the states on free atoms' orbitals, made orthogonal by Löwdin's method, and our own script averages over energy, so counts and shares are approximate.", "A shell's centre is the mean energy of the middle 80% of its filled states, over all its element's atoms, and its marks are the means around their 10% and 90% points. Its count includes its share of the bonds, so a formally empty shell has one too.", "Energies are from the Fermi level, and states are counted down to −12 eV, or −17 for Nd 5d, Ge 4s and Ge 4p. A shell may have gaps between its marks, so its centre is a mean and needn't be a level. Weight in a distant band can pull a mark far out, and the centre too.", "Densities of states are of both spins, and are converged to about 5%, except beside narrow peaks and in dips. Those at the Fermi level are averaged over about 0.1 eV, so beside a steep edge they take in its tail.", "The rest of the states lies in shells that aren't named, such as most elements' outer s, or in no orbital, as between the atoms. Most metals' empty p shells aren't projected on, so their neighbours' counts and shares take in part of that weight.", "The d shell of Nd is wide enough to take in part of the neighbours' states, so its weight in the filled states and at the Fermi level can be too high.", "These states are calculated without spin–orbit coupling, which would split Ir 5d.", "The remaining notes are on the crystal's structure and ground state.", "Nd is calculated as trivalent, with its 4f electrons held in the core, so their moment and levels are left out. Its PAW file is pslibrary's, regenerated with an added f projector that was set by agreement with VASP.", "The ground state's values with spin–orbit coupling are our DFT code's without it, plus the changes that VASP finds in r²SCAN, since our DFT code can't add it with our PAW files that hold 4f electrons in the core."], "caution": "The crystal's structure or ground state is in some doubt; see the notes after the results.", "structure": {"cell": {"a": 4.374, "b": 8.95, "c": 16.222}, "sites": [["Nd", "4g", 0, 0.241, 0], ["Nd", "4i", 0, 0, 0.2068], ["Ir", "8l", 0, 0.2469, 0.3536], ["Ge", "4i", 0, 0, 0.4218], ["Ge", "4j", 0.5, 0, 0.0773], ["Ge", "8l", 0, 0.3447, 0.1992]], "relaxed_in": "r²SCAN", "starting_structure": "a calculated one from the Materials Project"}, "values": {"filled_shells": {"Nd 5d": {"electrons_per_atom": 2.2, "centre_eV": -2.72, "lower_mark_eV": -8.2, "upper_mark_eV": -0.5}, "Ir 5d": {"electrons_per_atom": 8.0, "centre_eV": -2.92, "lower_mark_eV": -5.0, "upper_mark_eV": -1.2}, "Ge 4s": {"electrons_per_atom": 1.4, "centre_eV": -8.8, "lower_mark_eV": -10.6, "upper_mark_eV": -3.9}, "Ge 4p": {"electrons_per_atom": 2.7, "centre_eV": -3.18, "lower_mark_eV": -6.5, "upper_mark_eV": -0.7}}, "states_at_the_fermi_level_per_eV_per_atom": 0.34, "mean_states_per_eV_per_atom_in_ranges_from_the_fermi_level": {"−1.5 to 0 eV": 0.59, "−0.3 to 0 eV": 0.39, "0 to 0.3 eV": 0.28, "0 to 1.5 eV": 0.28}, "shares_at_the_fermi_level_percent": {"Ge 4p": 32, "Nd 5d": 32, "Ir 5d": 26, "Ge 4s": 3, "the rest": 6}, "states_at_the_fermi_level_per_eV_per_atom_of_its_element": {"Nd 5d": 0.43, "Ir 5d": 0.36, "Ge 4s": 0.023, "Ge 4p": 0.22}}, "ground_state": {"method": "r²SCAN", "program": "our DFT code", "energy_above_hull_meV_per_atom": 0, "magnetic_order_without_4f_moments": "none"}, "notes_on_the_results": {"notes": ["Within 1.5 eV of the Fermi level the density of states, per eV and atom and averaged over about 0.1 eV, is highest (0.86) at −0.75 eV. Within 1.5 eV of the Fermi level it is lowest (0.22) at +1.30 eV.", "The remaining notes are on the crystal's structure and ground state.", "Learned potentials relaxed some other structures of this formula and put them higher, and DFT didn't calculate them, so one may still be lower."]}, "run_times": {"this_property": ["Our DFT code, r²SCAN single point with density of states (16 atoms, 9×9×9 k-mesh, 16×16×16 k-mesh for the density of states): 2.4 min on 16 vCPUs (AMD EPYC)."]}}